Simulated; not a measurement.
{"formula": "Sr3Cu2Fe2O5S2", "space_group": "I4/mmm", "property": "magnetic ordering temperature, exchange couplings and magnons", "method": {"name": "r²SCAN fit to collinear orders' energies, with a classical Monte Carlo", "program": "The DFT code and UppASD 6.0.2", "known_error": "On insulators in our tests, it came within a quarter of the measured ordering temperature for 8 of 17, and was mostly too high."}, "notes": ["Those differ slightly, which adds to the error of any difference between the runs, and can by itself fail a check.", "The couplings are from the energies of collinear orders, with the relaxed crystal held. 13 runs were made, in cells of up to 28 atoms. The k-meshes have 48 to 128 points.", "The Curie–Weiss temperature is much rougher than an ordering temperature, and can have the wrong sign where couplings compete.", "A coupling's neighbours are the number of such pairs that an atom of its first site has, on average.", "With the same couplings, quantum spins S would have mean-field and Curie–Weiss temperatures (S + 1)/S times as large as these classical ones.", "For Cr, Mn, Fe and Ni, r²SCAN's couplings are about 1.2 to 2.2 times too strong (judging by Alaei et al., arXiv:2504.15764). Classical spins order too low, which partly hides that in the temperature.", "The remaining notes are on the crystal's structure and ground state.", "r²SCAN can choose the wrong magnetic order, or give one to a crystal that really has none."], "caution": "Some of these results are doubtful; see the notes after them.", "values": {"neel_temperature_K": 677, "mean_field_temperature_K": 1430, "curie_weiss_temperature_K": -1530, "model_keeps_the_order": true, "magnon_bandwidth_meV": 154, "fastest_magnon_speed_km_per_s": 54, "mean_spins_with_what_they_induce_μB": {"Fe": 4.7}, "chief_couplings": [{"pair": "Fe–Fe", "distance_Å": 3.75, "neighbours": 1, "spins": "opposed", "J_meV": -126.1}, {"pair": "Fe–Fe", "distance_Å": 3.9, "neighbours": 4, "spins": "opposed", "J_meV": -64.1}, {"pair": "Fe–Fe", "distance_Å": 5.41, "neighbours": 4, "spins": "parallel", "J_meV": -3.4}]}, "structure": {"cell": {"a": 3.901, "c": 26.477}, "sites": [["Sr", "2a", 0, 0, 0], ["Sr", "4e", 0, 0, 0.1414], ["Cu", "4d", 0, 0.5, 0.25], ["Fe", "4e", 0, 0, 0.4291], ["O", "2b", 0, 0, 0.5], ["O", "8g", 0, 0.5, 0.0811], ["S", "4e", 0, 0, 0.3028]], "relaxed_in": "r²SCAN", "starting_structure": "a calculated one from the Materials Project"}, "ground_state": {"method": "r²SCAN", "program": "dft", "energy_above_hull_meV_per_atom": 0, "magnetic_order": "antiferromagnetic"}, "notes_on_the_results": {"notes": ["They are fitted to E = −Σ J e·e over pairs of unit vectors, so a positive J favours parallel spins. There are 6 couplings, out to 9.9 Å, which take in those of longer bonds. Of the couplings, 3 are too small to tell from none, and taken as none. The fit misses the energies by 3.3 meV per spin, where those energies span 380 meV per spin.", "All of one atom's couplings add up to: Fe +369 meV. In such a sum each counts as positive where it favours this order. In the model, parallel spins lie 383 meV per spin above this order, with the structure held.", "In the model this order is stable against every small turn, so no spiral, canting or other order lies lower.", "In one direction its order has next to no stiffness, since its layers or chains are hardly coupled or since couplings cancel, and a lone layer or chain of such spins never quite orders. So the Monte Carlo's figure is only an estimate: the temperature at which the order spreads across the finite sample that was simulated, or across one of its layers. Whether and where the real crystal orders would depend on its anisotropy and on quantum fluctuations, which are left out.", "The magnons are from linear spin-wave theory without anisotropy. The long waves' speed in the slowest direction couldn't be settled.", "The remaining notes are on the crystal's structure and ground state.", "Without a U, the gap in r²SCAN of a compound with moments on an open d shell can be several times too narrow."]}, "run_times": {"this_property": ["r²SCAN single point, 8 runs (28 atoms, spin-polarised): from 14 s (48 k-points) to 38 s (60 k-points) on 16 vCPUs (AMD EPYC), summing to 2.9 min.", "r²SCAN single point (14 atoms, 128 k-points, spin-polarised): 30 s on 4 vCPUs (AMD EPYC).", "r²SCAN single point, 3 runs (28 atoms, spin-polarised): from 17 s (64 k-points) to 35 s (60 k-points) on 16 vCPUs (AMD EPYC), summing to 80 s.", "r²SCAN single point (14 atoms, 128 k-points, spin-polarised): 35 s on 4 vCPUs (AMD EPYC).", "UppASD, classical Heisenberg Monte Carlo temperature scan with the model's ground state and spin waves (4 spins and 18 couplings per cell, supercells of some thousands of spins): 42 s on 16 vCPUs (AMD EPYC).", "Together these used 84 vCPU-minutes."]}}